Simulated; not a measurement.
{"formula": "YMn2Si2C", "space_group": "P4/mmm", "property": "orbital make-up of the electronic states", "method": {"name": "r²SCAN, with Löwdin's projections of the states", "program": "our DFT code", "known_error": "In our tests on 61 crystals, our DFT code and VASP agreed within 0.05 eV on a centre and 1 point on a share nine times in ten, but another choice of orbitals often changes a share by 10 to 60% of itself, and typically moves a centre by 0.1 eV, or by 0.3 for an early metal's d and 0.7 for a metal's p."}, "notes": ["Our DFT code projects the states on free atoms' orbitals, made orthogonal by Löwdin's method, and our own script averages over energy, so counts and shares are approximate.", "A shell's centre is the mean energy of the middle 80% of its filled states, over all its element's atoms, and its marks are the means around their 10% and 90% points. Its count includes its share of the bonds, so a formally empty shell has one too.", "Energies are from the Fermi level, and states are counted down to −12 eV, or −17 for Y 4d, Si 3p and C 2p. A shell may have gaps between its marks, so its centre is a mean and needn't be a level. Weight in a distant band can pull a mark far out, and the centre too.", "Densities of states are of both spins, and are converged to about 5%, except beside narrow peaks and in dips. Those at the Fermi level are averaged over about 0.1 eV, so beside a steep edge they take in its tail.", "The rest of the states lies in shells that aren't named, such as most elements' outer s, or in no orbital, as between the atoms. Most metals' empty p shells aren't projected on, so their neighbours' counts and shares take in part of that weight.", "The d shell of Y is wide enough to take in part of the neighbours' states, so its weight in the filled states and at the Fermi level can be too high.", "The remaining notes are on the crystal's structure and ground state.", "r²SCAN can give a metal moments that are too large, or that the real one lacks, and can choose the wrong order."], "caution": "The crystal's structure or ground state is in some doubt; see the notes after the results.", "values": {"filled_shells": {"Y 4d": {"electrons_per_atom": 2.3, "centre_eV": -3.3, "lower_mark_eV": null, "upper_mark_eV": -0.6}, "Mn 3d": {"electrons_per_atom": 5.8, "centre_eV": -2.73, "lower_mark_eV": -5.3, "upper_mark_eV": -0.7}, "Si 3p": {"electrons_per_atom": 2.9, "centre_eV": -3.86, "lower_mark_eV": -7.6, "upper_mark_eV": -1.4}, "C 2p": {"electrons_per_atom": 3.3, "centre_eV": -4.25, "lower_mark_eV": -6.3, "upper_mark_eV": -1.4}}, "states_at_the_fermi_level_per_eV_per_atom": 0.33, "mean_states_per_eV_per_atom_in_ranges_from_the_fermi_level": {"−1.5 to 0 eV": 0.55, "−0.3 to 0 eV": 0.35, "0 to 0.3 eV": 0.4, "0 to 1.5 eV": 0.44}, "shares_at_the_fermi_level_percent": {"Mn 3d": 50, "Y 4d": 16, "Si 3p": 15, "C 2p": 10, "the rest": 9}, "states_at_the_fermi_level_per_eV_per_atom_of_its_element": {"Y 4d": 0.32, "Mn 3d": 0.49, "Si 3p": 0.15, "C 2p": 0.19}}, "structure": {"cell": {"a": 3.959, "c": 5.267}, "sites": [["Y", "1a", 0, 0, 0], ["Mn", "2e", 0, 0.5, 0.5], ["Si", "2h", 0.5, 0.5, 0.2213], ["C", "1b", 0, 0, 0.5]], "relaxed_in": "r²SCAN", "starting_structure": "a calculated one from the Alexandria database"}, "ground_state": {"method": "r²SCAN", "program": "our DFT code", "energy_above_hull_meV_per_atom": 68, "magnetic_order": "antiferromagnetic"}, "notes_on_the_results": {"notes": ["Part of Y 4d lies far down, among the s bands, which pull its lower mark down to −9.2 eV, so that isn't given as a value.", "Within 1.5 eV of the Fermi level the density of states, per eV and atom and averaged over about 0.1 eV, is highest (0.90) at −0.80 eV. It stays above half of that from −1.18 to −0.38 eV. Within 1.5 eV of the Fermi level it is lowest (0.23) at the lower end of that range.", "The remaining notes are on the crystal's structure and ground state.", "In its magnetic order, a distortion strains the crystal by up to 0.9%, which is averaged out in the structure that is given."]}, "run_times": {"this_property": ["Our DFT code, r²SCAN single point with density of states (12 atoms, 7×7×7 k-mesh, 14×14×14 k-mesh for the density of states, spin-polarised): 62 s on 16 vCPUs (AMD EPYC)."]}}